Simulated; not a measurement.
{"formula": "C3H4N4", "space_group": "P-1", "property": "orbital make-up of the electronic states", "method": {"name": "r²SCAN+rVV10, with Löwdin's projections of the states", "program": "our DFT code", "known_error": "In our tests on 61 crystals, our DFT code and VASP agreed within 0.05 eV on a centre and 1 point on a share nine times in ten, but another choice of orbitals often changes a share by 10 to 60% of itself, and typically moves a centre by 0.1 eV, or by 0.3 for an early metal's d and 0.7 for a metal's p."}, "notes": ["Our DFT code projects the states on free atoms' orbitals, made orthogonal by Löwdin's method, and our own script averages over energy, so counts and shares are approximate.", "A shell's centre is the mean energy of the middle 80% of its filled states, over all its element's atoms, and its marks are the means around their 10% and 90% points. Its count includes its share of the bonds, so a formally empty shell has one too.", "What a shell has below the lowest energy that is counted, as in the 2s bands of N, O and F, is left out, so its count can be short.", "Energies are from the valence-band top, and states are counted down to −12 eV. A shell may have gaps between its marks, so its centre is a mean and needn't be a level. Weight in a distant band can pull a mark far out, and the centre too.", "The shares of the highest filled and the lowest empty state are means over any states that are degenerate with them. Those within 0.3 eV can differ, since a flatter band nearby can outweigh that state.", "The rest of the states lies in shells that aren't named, such as most elements' outer s, or in no orbital, as between the atoms.", "The remaining notes are on the crystal's structure and ground state.", "In a crystal of molecules, the gap in r²SCAN+rVV10 was typically 35 to 45% narrower than by G₀W₀ in our tests."], "values": {"filled_shells": {"C 2p": {"electrons_per_atom": 2.3, "centre_eV": -5.81, "lower_mark_eV": -9.1, "upper_mark_eV": -1.7}, "H 1s": {"electrons_per_atom": 0.6, "centre_eV": -6.94, "lower_mark_eV": -9.9, "upper_mark_eV": -4.0}, "N 2p": {"electrons_per_atom": 3.5, "centre_eV": -4.53, "lower_mark_eV": -9.7, "upper_mark_eV": -0.5}}, "shares_within_0.3_eV_of_the_valence_band_top_percent": {"N 2p": 72, "C 2p": 13, "H 1s": 2, "the rest": 13}, "shares_within_0.3_eV_of_the_conduction_band_bottom_percent": {"N 2p": 69, "C 2p": 27, "the rest": 4}, "shares_of_the_highest_filled_state_percent": {"N 2p": 72, "C 2p": 12, "H 1s": 2, "the rest": 14}, "shares_of_the_lowest_empty_state_percent": {"N 2p": 69, "C 2p": 28, "the rest": 3}}, "structure": {"cell": {"a": 5.042, "b": 6.057, "c": 6.766, "alpha": 85.29, "beta": 79.27, "gamma": 78.75}, "sites": [["C", "2i", 0.1083, 0.4871, 0.2024], ["C", "2i", 0.1925, 0.1226, 0.6876], ["C", "2i", 0.2929, 0.3228, 0.6353], ["H", "2i", 0.1941, 0.1479, 0.1654], ["H", "2i", 0.3088, 0.9577, 0.6475], ["H", "2i", 0.4522, 0.3021, 0.0473], ["H", "2i", 0.4967, 0.3212, 0.5471], ["N", "2i", 0.0583, 0.8721, 0.2083], ["N", "2i", 0.1441, 0.52, 0.687], ["N", "2i", 0.2115, 0.6792, 0.1495], ["N", "2i", 0.2704, 0.2948, 0.1427]], "relaxed_in": "r²SCAN+rVV10", "starting_structure": "a measured one from the Crystallography Open Database"}, "ground_state": {"method": "r²SCAN+rVV10", "program": "our DFT code", "energy_above_hull_meV_per_atom": 246, "magnetic_order": "none"}, "notes_on_the_results": {"notes": ["The remaining notes are on the crystal's structure and ground state.", "Its volume ends 8% smaller than in the measured structure from which it began. The calculation leaves out thermal and zero-point expansion."]}, "run_times": {"this_property": ["Our DFT code, r²SCAN+rVV10 single point with density of states (22 atoms, 100 k-points, 1,080-point k-mesh for the density of states): 38 s on 16 vCPUs (AMD EPYC)."]}}